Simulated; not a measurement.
{"title": "Dissociative adsorption, on bare β-Si₃N₄(0001): AlMe₂(OiPr) monomer dissociates at its bond to Me", "sort": "dissociative adsorption", "process": "Steps of this sort occur in chemical vapour and atomic layer deposition. These molecules and this surface are one of many combinations that were calculated for comparison, and need not be a working process.", "equation": "AlMe₂(OiPr) → AlMe(OiPr)* + Me*", "notation": "A star marks what is bound to the surface. Me is methyl and OiPr is isopropoxo. AlMe₂(OiPr) arrives as a monomer. Such compounds can form dimers or chains, and the energies leave out what it takes to part those.", "surface": "bare β-Si₃N₄(0001)", "molecules": ["AlMe₂(OiPr), isopropoxodimethylaluminium (DMAI)"], "series": [{"series": "on several surfaces: AlMe₂(OiPr) monomer dissociates at its bond to Me", "what_changes": "the surface", "here": "bare β-Si₃N₄(0001)"}, {"series": "on bare β-Si₃N₄(0001): a precursor of Al dissociates at its bond to Me", "what_changes": "the rest of the precursor", "here": "AlMe₂(OiPr) monomer"}], "method": {"slab": "The slab was cut from the bulk crystal, with five atomic planes. Its lowest layers are held at the bulk's places, and their cut bonds are capped with H. Its top was annealed with the learned potential PET-MAD-S 1.6, and r²SCAN+rVV10 then chose among several forms. The cell has r²SCAN+rVV10's own lattice constants. This is the cleaved face, whose threefold Si and twofold N atoms have states in the gap. The crystal's own narrow channels run straight through the slab, to its held back. For this record DFT relaxed all but the 60 held atoms of the slab's 123 (Si₄₅N₆₀H₁₈), in a periodic cell of 13.16 by 13.16 Å at 120° (1.50 nm²) that is 27.5 Å high.", "dft": "Plane-wave PAW DFT in our DFT code, with a cutoff of 540 eV (around which the plane waves fade out), the Γ point alone, Gaussian smearing of 0.01 eV and a dipole correction. Each gas is one molecule in a box, at the same cutoff. Structures were converged on r²SCAN+rVV10's own forces, to 0.03 eV/Å unless a doubt says otherwise, by our optimiser, in which a learned potential only chooses the next point. Each energy is then a single point with a search for lower electronic states, magnetic ones included. The values in HSE06-D3(BJ), rev-vdW-DF2, RPBE and ωB97M-V are such single points on r²SCAN+rVV10's structures, and not those methods' own minima or saddles. RPBE has no dispersion term, so can put a state that dispersion binds, as it does a large adsorbed molecule, far too high.", "search": "Paths were searched with the potential PET-MAD (PET-MAD-S 1.6, learned from r²SCAN without spin), with D3(BJ) added. From 12 choices of reacting atoms it relaxed 213 poses with the bonds half made, tried to climb from 33 of them to saddles, and drove the bonds from 20 other starts, and found 20 paths, repeats included. The choices were of these sorts: with the molecule's Al brought to an N atom bonded to two Si, and its C to a Si atom bonded to three N, across the bond between those; with the molecule's Al brought to an N atom bonded to two Si, and its C to a Si atom bonded to three N; with the molecule's Al brought to an N atom bonded to three Si, and its C to a Si atom bonded to three N, across the bond between those; with the molecule's Al brought to an N atom bonded to three Si, and its C to a Si atom bonded to three N. A second learned potential made 189 further searches for saddles and relaxed 200 poses of the adsorbed gas. One of the lowest paths was then tried in DFT. A lower path, or another reaction altogether, may exist. Any barrier between the gas and the path's start wasn't searched for in DFT."}, "known_errors": ["This sort of step missed our check against measurements. Against 2 measured activation energies of water's and methanol's sticking on Si(001), with zero-point terms added, r²SCAN+rVV10 was off by 0.45 eV on average (123% of their mean size), and too low in each. On the same structures the error was 0.27 eV (74%) in HSE06-D3(BJ), 0.33 eV (92%) in rev-vdW-DF2, 0.15 eV (40%) in RPBE. An apparent activation energy of sticking is only a rough measure of the saddle's energy from the gas. No precursor was checked.", "In 97 random steps of this kind, searched with one potential, a second search with twice the tries found a path more than 0.1 eV lower, or one with no barrier, in 16, where barriers averaged 0.9 eV. Three slower ones hadn't ended, and neither search can find a mechanism that wasn't among its routes.", "On our structures, mostly of non-metals, VASP's single points repeated 133 of r²SCAN+rVV10's barriers to 0.008 eV on average (1% of their mean size), and 159 reaction energies to 0.012 eV (1%). A finer k-mesh moved such values by under 0.01 eV on average (under 1%), and by 0.17 eV at most.", "Energies are electronic ones, extrapolated to no smearing, with no zero-point, thermal or entropy terms and no spin–orbit coupling. They hold for this slab and coverage, and the slab's size wasn't varied for this case."], "reacting_bonds": {"site_and_mechanism": "with the molecule's Al brought to an N atom bonded to two Si, and its C to a Si atom bonded to three N, across the bond between those", "bonds_to_form": ["Al124–N101", "C125–Si89"], "bonds_to_break": ["Al124–C125"], "bonds_free_to_break_or_stay": ["N101–Si89"]}, "outcome": "No barrier was found along this path. DFT followed it downhill to the reacted state. It starts 0.36 eV below the reactants apart, with the gas's nearest atom 3.0 Å from one of the surface's. The gas can also stay whole, as the adsorbed complex, and the barrier from that is unknown.", "values": [{"quantity": "barrier from the path's start to its end", "definition": "No saddle was found, in r²SCAN+rVV10. The other methods didn't test that.", "eV": {"r²SCAN+rVV10": 0.0}}, {"quantity": "adsorption energy", "definition": "The energy of the adsorbed complex less that of the reactants apart. It's negative where the gas binds, before it reacts. Only places near the reacting sites were searched.", "eV": {"r²SCAN+rVV10": -5.4, "HSE06-D3(BJ)": -5.62, "rev-vdW-DF2": -4.87, "RPBE": -3.27, "ωB97M-V": -5.5}, "agreement": "The slab's 4 methods with dispersion agree on the sign, and span 0.75 eV, or 14% of r²SCAN+rVV10's value. RPBE, without dispersion, has the same sign as r²SCAN+rVV10."}, {"quantity": "reaction energy", "definition": "The energy of the path's end less that of the reactants apart. It's negative where the step releases energy. The product is the minimum in which this path ends, and may not be the lowest.", "eV": {"r²SCAN+rVV10": -6.63, "HSE06-D3(BJ)": -6.9, "rev-vdW-DF2": -6.13, "RPBE": -4.36, "ωB97M-V": -6.8}, "agreement": "The slab's 4 methods with dispersion agree on the sign, and span 0.77 eV, or 12% of r²SCAN+rVV10's value. RPBE, without dispersion, has the same sign as r²SCAN+rVV10."}, {"quantity": "reaction energy to the lowest product found", "definition": "The same equation's energy, to the lowest product of a separate search over sites and conformers, which a learned potential proposed and DFT relaxed. No path to that product was calculated. This case's series take this value. Its route or site, before it relaxed: with the molecule's Al brought to an N atom bonded to two Si, and its C to a Si atom bonded to three N, across the bond between those. In it Si89 is bonded to N101, N83, N95 and C129; N101 is bonded to Si65, Si89 and Al124; Al124 is bonded to O136, C125, N101, N98, N74 and Si65; C129 is bonded to H131, H130, H132 and Si89.", "eV": {"r²SCAN+rVV10": -6.75, "HSE06-D3(BJ)": -7.0, "rev-vdW-DF2": -6.24, "RPBE": -4.53, "ωB97M-V": -6.92}, "agreement": "The slab's 4 methods with dispersion agree on the sign, and span 0.76 eV, or 11% of r²SCAN+rVV10's value. RPBE, without dispersion, has the same sign as r²SCAN+rVV10."}], "states": {"about": "All of these are r²SCAN+rVV10's, unless a key names another method. An atom's number is its place in the cell, and a bonded neighbour is any atom within about 1.3 times the sum of the covalent radii, which at a saddle can be a mere contact. Energies count from the surface before the step, with any arriving gas far away. A slab's gap and edges are those of the whole thin slab at its k-points, surface states and underside included, so they aren't the material's own. Where a molecule has no bound empty level, its LUMO is a state of its box. The dipole is the whole cell's, and is positive where its positive end is on top.", "in_order": [{"state": "the surface before the step", "is": "a minimum", "lengths_Å": {"N101–Si89": 1.6}, "bonded_neighbours_Å": {"Si89": "N101 1.60, N83 1.70, N95 1.74", "N101": "Si89 1.60, Si65 1.68"}, "bader_charges_e": {"Si89": 3.04, "N101": -2.25}, "gap_eV": {"r²SCAN+rVV10": 2.91, "HSE06-D3(BJ)": 3.8}, "band_edges_from_the_vacuum_eV": {"r²SCAN+rVV10": {"highest_filled": -6.19, "lowest_empty": -3.28}, "HSE06-D3(BJ)": {"highest_filled": -6.75, "lowest_empty": -2.95}}, "dipole_e_Å": -1.13}, {"state": "the arriving gas", "is": "a molecule of AlC₅H₁₃O", "lengths_Å": {"Al124–C125": 1.94}, "bonded_neighbours_Å": {"Al124": "O136 1.70, C125 1.94, C129 1.95", "C125": "H127 1.09, H128 1.09, H126 1.09, Al124 1.94"}, "bader_charges_e": {"Al124": 2.4, "C125": -0.76}, "homo_lumo_gap_eV": {"r²SCAN+rVV10": 5.97, "HSE06-D3(BJ)": 6.39}}, {"state": "the adsorbed complex", "is": "a minimum off the path, the lowest that was found with the gas whole, which may lie at another site", "energy_eV": -5.4, "lengths_Å": {"Al124–C125": 1.92, "Al124–N104": 1.8, "O136–Si91": 1.72}, "bonded_neighbours_Å": {"Si91": "N104 1.69, N76 1.70, N94 1.77, O136 1.72, Al124 2.55", "N104": "Si91 1.69, Si68 1.71, Al124 1.80", "Al124": "N104 1.80, O136 1.90, H132 1.92, H130 2.03, C125 1.92, C129 2.25, Si91 2.55", "C125": "H127 1.09, H126 1.09, H128 1.09, Al124 1.92", "O136": "C134 1.49, Si91 1.72, Al124 1.90"}, "bader_charges_e": {"Si91": 3.21, "N104": -2.4, "Al124": 2.45, "C125": -0.78, "O136": -1.49, "sum over the atoms from the gas": 0.07}, "gap_eV": {"r²SCAN+rVV10": 2.63, "HSE06-D3(BJ)": 3.5}, "dipole_e_Å": -0.07, "other_bonds_since_the_reactants": "Si86–C129, Si91–O136, N104–Al124, Al124–H130 and Al124–H132 formed"}, {"state": "the path's start", "is": "no minimum, but the point from which DFT's free relaxation began, as the potential's search placed it", "energy_eV": -0.36, "lengths_Å": {"Al124–N101": 3.79, "C125–Si89": 3.46, "Al124–C125": 1.96, "N101–Si89": 1.6}}, {"state": "the path's end", "is": "a minimum", "energy_eV": -6.63, "lengths_Å": {"Al124–N101": 1.93, "C125–Si89": 1.84, "Al124–C125": 4.21, "N101–Si89": 1.72}, "bonded_neighbours_Å": {"Si89": "N101 1.72, N83 1.79, N95 1.79, C125 1.84", "N101": "Si65 1.68, Si89 1.72, Al124 1.93", "Al124": "O136 1.89, N101 1.93, N74 2.25, N104 2.31, C129 1.94", "C125": "H128 1.09, H127 1.09, H126 1.10, Si89 1.84"}, "bader_charges_e": {"Si89": 3.12, "N101": -2.39, "Al124": 2.48, "C125": -0.78, "sum over the atoms from the gas": 0.12}, "gap_eV": {"r²SCAN+rVV10": 2.34, "HSE06-D3(BJ)": 3.23}, "dipole_e_Å": -0.63, "other_bonds_since_the_reactants": "N74–Al124, Si86–O136 and N104–Al124 formed"}]}, "structures": {"about": "Positions in Å of the reacting groups and the atoms that hold them, with the vacuum along +z. The slab is periodic in its plane, so two bonded atoms may be printed a cell apart. The minima and saddles are r²SCAN+rVV10's.", "the path's start": "Si65 5.08 9.18 11.64; N74 4.38 7.60 11.59; N83 4.32 12.42 11.56; Si86 1.33 9.96 12.80; Si89 3.88 11.38 12.82; N95 2.19 11.39 13.27; N101 4.63 9.99 13.04; N104 2.18 6.63 13.04; Al124 4.08 10.37 16.78; C125 4.53 12.16 16.13; H126 4.85 12.76 16.99; H127 3.67 12.70 15.71; H128 5.35 12.20 15.41; C129 5.14 8.76 16.55; H130 4.75 7.92 17.13; H131 6.17 8.93 16.88; H132 5.19 8.45 15.50; C133 1.19 10.41 19.60; C134 1.84 11.13 18.43; C135 0.81 11.69 17.46; O136 2.71 10.22 17.77; H137 0.54 11.09 20.16; H138 1.94 10.01 20.27; H139 0.58 9.59 19.22; H140 2.43 11.97 18.82; H141 1.30 12.24 16.65; H142 0.23 10.87 17.02; H143 0.13 12.36 17.97", "the path's end": "Si65 5.08 9.20 11.59; N74 4.37 7.59 11.74; N83 4.43 12.33 11.63; Si86 1.37 9.84 12.99; Si89 3.95 11.48 13.13; N95 2.17 11.39 13.16; N101 4.49 9.84 13.03; N104 2.32 6.63 13.02; Al124 3.78 8.23 13.81; C125 4.50 12.28 14.71; H126 4.01 11.72 15.52; H127 4.18 13.32 14.77; H128 5.57 12.22 14.84; C129 4.58 7.52 15.43; H130 3.96 6.75 15.90; H131 4.73 8.32 16.17; H132 5.55 7.07 15.23; C133 0.55 7.73 15.67; C134 1.54 8.88 15.65; C135 0.94 10.20 16.08; O136 2.13 9.00 14.29; H137 0.09 7.68 16.66; H138 1.05 6.78 15.48; H139 -0.22 7.88 14.92; H140 2.40 8.65 16.27; H141 1.67 11.01 16.01; H142 0.06 10.45 15.48; H143 0.63 10.11 17.12"}, "run_times": ["search for the step's paths with the learned potential PET-MAD and D3(BJ) (143 atoms): 9,355 s on 16 vCPUs (AMD EPYC).", "first guesses at the step's saddles with the learned potential PET-MAD and D3(BJ) (143 atoms): 685 s on 16 vCPUs (AMD EPYC).", "searches for saddles and their ends with a learned potential, and not DFT, 3 runs (143 atoms): 32 to 93 s each on one shared H100.", "turning groups about their bonds, with no energies: 5 s on 4 vCPUs (AMD EPYC).", "relaxations with a learned potential, and not DFT, 2 runs (143 atoms): 45 to 73 s each on one shared H100.", "checks of the proposed structures with the learned potential PET-MAD and D3(BJ), 2 runs (143 atoms): 21 to 537 s each on 8 vCPUs (AMD EPYC, Intel Xeon).", "r²SCAN+rVV10 relaxation in our DFT code, with the learned potential PET-MAD choosing the steps, 9 runs (123 to 143 atoms): 55 to 182 s each on 16 vCPUs (AMD EPYC, Intel Xeon).", "r²SCAN+rVV10 single point in our DFT code, with a search for lower electronic states, 11 runs (123 to 143 atoms): 52 to 164 s each on 16 vCPUs (AMD EPYC, Intel Xeon).", "r²SCAN+rVV10 relaxation of a molecule in our DFT code, with the learned potential PET-MAD choosing the steps (20 atoms): 46 s on 8 vCPUs (AMD EPYC).", "r²SCAN+rVV10 single point of a molecule in our DFT code, with a search for lower electronic states (20 atoms): 35 s on 8 vCPUs (AMD EPYC).", "r²SCAN+rVV10 search for saddles and their ends in our DFT code, with the learned potential PET-MAD choosing the steps (143 atoms): 736 s on 16 vCPUs (Intel Xeon).", "search for the lowest product with the learned potential PET-MAD and D3(BJ) (143 atoms): 754 s on 16 vCPUs (AMD EPYC).", "rev-vdW-DF2 single point in our DFT code, with a search for lower electronic states, 2 runs (123 to 143 atoms): 50 to 56 s each on 16 vCPUs (AMD EPYC).", "RPBE single point in our DFT code, with a search for lower electronic states, 2 runs (123 to 143 atoms): 47 to 52 s each on 16 vCPUs (AMD EPYC, Intel Xeon).", "HSE06-D3(BJ) single point in our DFT code, with a search for lower electronic states, 2 runs (123 to 143 atoms): 223 to 238 s each on 16 vCPUs (AMD EPYC, Intel Xeon).", "ωB97M-V single point in our DFT code, with a search for lower electronic states, 2 runs (123 to 143 atoms): 652 to 1,678 s each on 16 vCPUs (AMD EPYC, Intel Xeon).", "rev-vdW-DF2 single point of a molecule in our DFT code, with a search for lower electronic states (20 atoms): 29 s on 8 vCPUs (AMD EPYC).", "RPBE single point of a molecule in our DFT code, with a search for lower electronic states (20 atoms): 18 s on 8 vCPUs (AMD EPYC).", "HSE06-D3(BJ) single point of a molecule in our DFT code, with a search for lower electronic states (20 atoms): 15 s on one H200.", "ωB97M-V single point of a molecule in our DFT code, with a search for lower electronic states (20 atoms): 18 s on one H200.", "rev-vdW-DF2 single points on 2 structures in our DFT code, with a search for lower electronic states (143 atoms): 89 s on 16 vCPUs (AMD EPYC).", "RPBE single points on 2 structures in our DFT code, with a search for lower electronic states (143 atoms): 95 s on 16 vCPUs (Intel Xeon).", "HSE06-D3(BJ) single points on 2 structures in our DFT code, with a search for lower electronic states (143 atoms): 776 s on 16 vCPUs (Intel Xeon).", "ωB97M-V single points on 2 structures in our DFT code, with a search for lower electronic states (143 atoms): 1,596 s on 16 vCPUs (AMD EPYC).", "r²SCAN+rVV10 force constants by finite differences in our DFT code, 3 runs (123 to 143 atoms): 226 to 2,140 s each on 16 vCPUs (AMD EPYC, Intel Xeon).", "r²SCAN+rVV10 force constants by finite differences in our DFT code (20 atoms): 292 s on 8 vCPUs (AMD EPYC)."]}